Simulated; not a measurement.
{"material": "amorphous SiO₂/largely crystalline HfO₂ with an oxide layer of 50% Sc and 50% Tc", "family": "dipole layers between amorphous silica and largely crystalline hafnia", "design": {"dopant": "Sc", "codopant": "Tc", "share": 50}, "added_cations_1e14_per_cm2": {"Sc": 3.63, "Tc": 3.63}, "method": "Learned potentials made this structure. NEP89 quenched the two films, and PET-MAD relaxed them, and then, with every mass set to 25 u, melted the middle of the stack at 5000 K, held it at 3200 K for 4.5 ps, cooled it to 1400 K in 9 ps and then to 100 K, and relaxed it. r²SCAN at 500 eV (PAW, Γ point, dipole correction) then relaxed it for up to 12 steps, towards 0.12 eV/Å. Atoms tagged 0 stayed where the potentials put them, and those tagged 2 moved as one body. The undoped stacks' and crystalline oxides' values were calculated beforehand in the DFT code, with the same PAW files. A threshold shift is the vacuum step of a blank, which is the same stack with a layer of HfO₂, less this stack's. In trials with Tc alone, no chain of bonds joined the silica to the hafnia in 8 of 11 cells. The shift of such a cell is that of two separate faces with the oxide between them, and not of a bonded gate stack.", "check_against_measurements": "This method missed its check: for six elements, differences between mean shifts were 0.32 V off, where 0.25 was allowed and predicting no change gives 0.44. That supports a large change's direction, and not its size. The other quantities are unchecked. Measured with Sc alone, in other stacks: −0.05 V for a whole film of its oxide, with fixed charge taken out (Adachi et al., ECS Transactions 11(4), 157, 2007). No measured shift was compared for Tc.", "limits": "There is no silicon channel, gate metal or fixed charge, and the layer was put at the interface by hand. The potentials have no explicit long-range electrostatics. PET-MAD's energies favour large dipoles more than r²SCAN's do, so it probably exaggerates differences between layers. The slab's free faces can set its gap. The melt's height is fixed by an assumed volume for each oxide, which the added thickness mostly repeats.", "note": "This is one small glass. Its step scatters from glass to glass by 0.6 to 1.2 V, depending on the layer, so only the mean of many is a prediction. A state's shares are as the DFT code divides it among the atoms, and another division would give other shares.", "zero_of_the_shifts": "The blank only adds HfO₂ to HfO₂, which should shift nothing, yet its vacuum step lies 0.26 ± 0.05 V from that of the stack with no layer, for an unknown cause. So the zero of these shifts is unsure by about that much, and those from the blank were mostly more negative than the measured ones. This layer's mean shift is negative from the blank and positive from the stack with no layer, so the calculation doesn't show which way it moves a threshold.", "threshold_shift_of_all_cells_V": {"mean": -0.241, "standard_error": 0.084, "cells": 105, "mean_from_the_stack_with_no_layer": 0.039}, "r2SCAN": {"vacuum_step_hafnia_less_silica_eV": -0.905, "slab_gap_eV": 1.084, "highest_filled_state_shares": {"O": 0.95, "Si": 0.0, "Hf": 0.05, "Tc": 0.0, "Sc": 0.0}, "lowest_empty_state_shares": {"O": 0.45, "Si": 0.0, "Hf": 0.01, "Tc": 0.51, "Sc": 0.03}, "threshold_shift_V": -0.51, "largest_force_left_eV_per_angstrom": 0.107, "dopants": {"Sc": {"effective_coordination_number": 4.6, "oxygen_bond_angstrom": 2.061, "share_of_its_oxygens_on_Si": 0.12, "share_of_its_oxygens_on_Hf": 0.31}, "Tc": {"effective_coordination_number": 4.08, "oxygen_bond_angstrom": 1.734, "share_of_its_oxygens_on_Si": 0.0, "share_of_its_oxygens_on_Hf": 0.35}}, "Si_O_Si_bridges": 47, "oxygens_on_one_Si": 2, "O_O_bonds": 0}, "structure_from_the_learned_potentials": {"cell_angstrom": [10.5, 10.5, 31.0], "elements": "O O O O O Si Si O Si Si Si O Si Si O O O Si O Si Si O O Si Si Si O O O O O Si O O O O O O O O Si O O O Si O O O O O O O O Si O O O Si Si O Si Si Si O Si O Si O O O O O Hf O O O Hf O Hf O O O O O O O Hf O O O Hf Hf O O O O Hf O O O O O O Hf Hf O Hf O Hf O O Hf O O Hf Hf O O Hf O Hf O Hf O Hf O Hf O O Hf O Hf O O Hf O O O O O O O Hf Hf O O O O O O Tc O Tc Sc O Tc O Tc Sc Sc O O O O Sc O O O O O O O", "tags": "1010110000001111001011010011000100110011101000010101110010110100101101102112222212121122122122212121111111122221112221122112111222121212212112111111111111111111111111111111", "positions_angstrom": [[9.991, 7.375, 10.966], [6.463, 9.793, 5.486], [8.379, 5.99, 12.464], [7.145, 3.904, 5.867], [5.797, 5.274, 12.691], [9.396, 0.752, 9.279], [5.062, 9.721, 6.324], [4.737, 3.018, 6.41], [2.286, 0.317, 6.404], [1.471, 7.931, 7.673], [6.609, 5.971, 8.76], [3.157, 4.156, 8.14], [2.215, 5.402, 12.05], [9.741, 5.874, 11.564], [1.298, 8.135, 9.262], [3.24, 4.331, 12.753], [5.326, 6.929, 8.385], [5.747, 4.28, 6.602], [2.794, 6.8, 12.583], [3.699, 2.698, 7.6], [0.408, 8.645, 10.501], [4.84, 3.655, 10.824], [3.79, 0.089, 5.768], [4.833, 4.001, 12.418], [8.681, 3.822, 6.435], [6.807, 9.943, 8.754], [10.034, 9.968, 10.087], [4.107, 8.83, 11.591], [4.597, 8.189, 6.215], [6.177, 4.528, 8.153], [0.676, 4.201, 8.779], [3.996, 2.358, 10.31], [8.748, 3.639, 8.055], [8.982, 10.395, 5.547], [5.96, 6.723, 15.472], [6.784, 6.008, 10.35], [1.889, 9.407, 7.116], [8.011, 6.479, 8.039], [9.782, 2.176, 9.97], [7.759, 0.676, 9.26], [2.143, 4.179, 9.395], [4.516, 2.015, 8.819], [4.027, 0.723, 19.929], [9.978, 0.842, 7.764], [9.97, 1.032, 6.148], [5.452, 10.163, 7.864], [8.366, 7.775, 5.724], [2.42, 2.791, 10.206], [2.732, 6.909, 7.421], [1.446, 8.982, 11.718], [0.962, 0.732, 5.54], [3.96, 4.183, 19.944], [4.096, 1.171, 11.377], [2.787, 8.417, 12.431], [9.45, 2.54, 5.788], [2.49, 1.681, 7.278], [6.435, 7.8, 12.298], [7.912, 9.303, 6.065], [5.714, 9.106, 11.637], [6.328, 9.233, 10.134], [9.066, 6.73, 6.779], [6.854, 6.268, 11.944], [4.341, 6.862, 7.076], [4.889, 5.607, 6.17], [4.832, 1.132, 12.849], [9.337, 5.275, 6.097], [9.742, 3.673, 9.328], [5.939, 10.43, 12.581], [0.046, 7.358, 7.109], [2.371, 5.397, 10.429], [9.345, 4.761, 10.451], [7.828, 9.237, 7.699], [9.574, 9.465, 23.974], [1.516, 5.946, 21.573], [3.824, 0.851, 14.048], [0.187, 0.715, 23.694], [6.906, 7.714, 25.065], [5.755, 2.465, 25.504], [4.315, 2.463, 23.984], [2.946, 9.456, 25.446], [6.791, 9.499, 21.636], [0.502, 5.965, 25.51], [6.784, 2.47, 21.639], [5.755, 5.968, 25.504], [7.807, 9.088, 16.832], [9.255, 4.188, 19.841], [6.907, 4.215, 25.07], [2.945, 5.959, 25.458], [1.222, 4.194, 19.825], [0.188, 4.213, 23.697], [9.572, 2.465, 23.976], [2.645, 7.685, 21.376], [2.909, 0.713, 23.499], [5.435, 4.213, 23.688], [2.946, 2.455, 25.463], [4.055, 6.008, 21.812], [9.573, 5.965, 23.972], [4.041, 2.451, 21.848], [0.503, 2.462, 25.514], [1.491, 2.409, 21.559], [2.626, 3.719, 17.483], [5.275, 9.303, 15.353], [9.299, 9.413, 21.841], [5.311, 2.473, 20.162], [0.086, 5.87, 20.055], [4.06, 9.371, 21.776], [0.052, 9.513, 20.248], [5.436, 7.711, 23.678], [4.318, 5.961, 23.983], [2.912, 7.701, 23.498], [8.194, 2.468, 25.442], [7.842, 7.715, 21.346], [2.705, 0.802, 17.401], [6.536, 1.038, 16.387], [1.655, 7.71, 25.083], [1.653, 4.21, 25.09], [8.163, 4.215, 23.485], [3.728, 7.509, 19.626], [5.286, 5.922, 20.118], [8.162, 0.719, 23.485], [6.903, 0.715, 25.067], [0.202, 9.493, 17.996], [2.669, 0.726, 21.363], [8.194, 9.465, 25.434], [2.616, 4.19, 21.382], [0.138, 2.042, 17.82], [7.895, 0.752, 21.376], [2.91, 4.202, 23.506], [0.504, 9.462, 25.511], [4.32, 9.461, 23.976], [1.286, 0.677, 19.669], [1.655, 0.711, 25.085], [9.317, 2.499, 21.824], [0.191, 7.715, 23.689], [7.883, 4.236, 21.347], [5.755, 9.465, 25.497], [8.195, 5.969, 25.437], [0.862, 0.256, 15.782], [8.165, 7.713, 23.482], [6.32, 7.742, 19.89], [6.463, 4.211, 19.887], [5.433, 0.715, 23.682], [0.008, 2.502, 20.147], [5.352, 9.559, 20.18], [6.512, 0.736, 19.834], [5.41, 2.648, 13.112], [5.113, 2.748, 17.995], [2.967, 8.683, 16.653], [7.643, 4.485, 15.536], [0.597, 5.346, 12.348], [1.006, 0.599, 17.506], [1.203, 7.77, 19.894], [4.253, 4.109, 17.282], [9.364, 7.725, 17.672], [4.629, 4.045, 15.637], [7.491, 6.08, 16.006], [9.123, 7.886, 19.686], [6.286, 9.904, 16.633], [3.851, 7.371, 15.393], [2.318, 7.331, 17.983], [2.865, 8.757, 14.013], [1.534, 9.518, 21.642], [5.315, 9.6, 18.02], [3.022, 6.148, 16.551], [2.9, 10.277, 15.343], [7.751, 6.261, 17.713], [5.079, 5.532, 17.999], [9.307, 6.042, 21.72], [6.777, 5.98, 21.612], [8.839, 6.998, 15.456], [0.302, 6.479, 17.994], [9.31, 0.729, 19.945]]}, "structure_after_r2SCAN": {"cell_angstrom": [10.5, 10.5, 31.0], "elements": "O O O O O Si Si O Si Si Si O Si Si O O O Si O Si Si O O Si Si Si O O O O O Si O O O O O O O O Si O O O Si O O O O O O O O Si O O O Si Si O Si Si Si O Si O Si O O O O O Hf O O O Hf O Hf O O O O O O O Hf O O O Hf Hf O O O O Hf O O O O O O Hf Hf O Hf O Hf O O Hf O O Hf Hf O O Hf O Hf O Hf O Hf O Hf O O Hf O Hf O O Hf O O O O O O O Hf Hf O O O O O O Tc O Tc Sc O Tc O Tc Sc Sc O O O O Sc O O O O O O O", "tags": "1010110000001111001011010011000100110011101000010101110010110100101101102112222212121122122122212121111111122221112221122112111222121212212112111111111111111111111111111111", "positions_angstrom": [[9.992, 7.402, 10.955], [6.463, 9.793, 5.486], [8.385, 6.024, 12.453], [7.145, 3.904, 5.867], [5.799, 5.315, 12.673], [9.381, 0.769, 9.273], [5.062, 9.721, 6.324], [4.737, 3.018, 6.41], [2.286, 0.317, 6.404], [1.471, 7.931, 7.673], [6.609, 5.971, 8.76], [3.157, 4.156, 8.14], [2.218, 5.447, 12.027], [9.744, 5.902, 11.552], [1.296, 8.149, 9.257], [3.243, 4.38, 12.73], [5.326, 6.929, 8.385], [5.747, 4.28, 6.602], [2.79, 6.859, 12.516], [3.699, 2.698, 7.6], [0.4, 8.672, 10.484], [4.836, 3.69, 10.807], [3.79, 0.089, 5.768], [4.836, 4.044, 12.403], [8.681, 3.822, 6.435], [6.807, 9.943, 8.754], [10.012, 9.981, 10.072], [4.12, 8.878, 11.554], [4.597, 8.189, 6.215], [6.177, 4.528, 8.153], [0.676, 4.201, 8.779], [4.002, 2.384, 10.306], [8.748, 3.639, 8.055], [8.982, 10.395, 5.547], [6.096, 6.852, 15.371], [6.796, 6.034, 10.345], [1.889, 9.407, 7.116], [8.011, 6.479, 8.039], [9.772, 2.189, 9.973], [7.746, 0.694, 9.242], [2.142, 4.186, 9.392], [4.516, 2.015, 8.819], [4.14, 1.065, 19.75], [9.978, 0.842, 7.764], [9.97, 1.032, 6.148], [5.452, 10.163, 7.864], [8.366, 7.775, 5.724], [2.422, 2.805, 10.205], [2.732, 6.909, 7.421], [1.442, 9.043, 11.684], [0.962, 0.732, 5.54], [4.08, 4.519, 19.785], [4.106, 1.207, 11.376], [2.791, 8.471, 12.381], [9.45, 2.54, 5.788], [2.49, 1.681, 7.278], [6.436, 7.832, 12.296], [7.912, 9.303, 6.065], [5.726, 9.137, 11.627], [6.349, 9.235, 10.13], [9.066, 6.73, 6.779], [6.859, 6.303, 11.938], [4.341, 6.862, 7.076], [4.889, 5.607, 6.17], [4.868, 1.178, 12.831], [9.337, 5.275, 6.097], [9.739, 3.684, 9.328], [5.964, 10.471, 12.55], [0.046, 7.358, 7.109], [2.365, 5.417, 10.404], [9.348, 4.783, 10.443], [7.828, 9.237, 7.699], [9.695, 9.81, 23.818], [1.63, 6.29, 21.444], [3.861, 0.918, 14.033], [0.308, 1.06, 23.538], [7.026, 8.06, 24.908], [5.875, 2.81, 25.348], [4.436, 2.808, 23.828], [3.067, 9.802, 25.29], [6.91, 9.868, 21.486], [0.623, 6.311, 25.354], [6.901, 2.818, 21.503], [5.876, 6.314, 25.348], [7.977, 9.401, 16.599], [9.363, 4.543, 19.687], [7.027, 4.561, 24.914], [3.066, 6.305, 25.302], [1.337, 4.564, 19.682], [0.308, 4.558, 23.541], [9.692, 2.81, 23.82], [2.777, 8.008, 21.222], [3.03, 1.059, 23.343], [5.556, 4.558, 23.532], [3.067, 2.801, 25.307], [4.174, 6.339, 21.654], [9.694, 6.31, 23.816], [4.156, 2.787, 21.688], [0.623, 2.808, 25.358], [1.614, 2.699, 21.311], [2.73, 3.999, 17.37], [5.46, 9.382, 15.198], [9.408, 9.751, 21.687], [5.443, 2.826, 20.003], [0.191, 6.228, 19.941], [4.19, 9.705, 21.592], [0.153, 9.814, 20.098], [5.557, 8.056, 23.522], [4.438, 6.306, 23.827], [3.033, 8.046, 23.342], [8.314, 2.814, 25.286], [7.935, 8.065, 21.207], [2.756, 1.153, 17.133], [6.643, 1.264, 15.934], [1.775, 8.056, 24.927], [1.774, 4.555, 24.934], [8.283, 4.56, 23.329], [3.81, 7.716, 19.446], [5.404, 6.256, 19.939], [8.283, 1.064, 23.328], [7.024, 1.061, 24.911], [0.227, 9.805, 17.897], [2.822, 1.052, 21.225], [8.314, 9.811, 25.278], [2.737, 4.528, 21.222], [0.231, 2.43, 17.648], [8.031, 1.114, 21.232], [3.031, 4.548, 23.35], [0.624, 9.808, 25.355], [4.44, 9.807, 23.82], [1.436, 0.937, 19.37], [1.776, 1.056, 24.929], [9.442, 2.869, 21.658], [0.311, 8.061, 23.533], [7.991, 4.585, 21.204], [5.876, 9.81, 25.341], [8.315, 6.314, 25.28], [0.781, 0.454, 15.757], [8.285, 8.058, 23.326], [6.406, 8.108, 19.747], [6.591, 4.539, 19.732], [5.554, 1.06, 23.526], [0.096, 2.893, 19.958], [5.508, 9.941, 20.012], [6.664, 1.105, 19.682], [5.438, 2.695, 13.08], [5.227, 3.029, 17.846], [3.085, 8.932, 16.552], [7.67, 4.582, 15.888], [0.603, 5.382, 12.331], [1.074, 0.948, 17.437], [1.321, 8.099, 19.765], [4.35, 4.376, 17.12], [9.473, 8.058, 17.537], [4.685, 4.275, 15.471], [7.553, 6.235, 16.107], [9.239, 8.211, 19.566], [6.436, 10.17, 16.382], [4.023, 7.604, 15.32], [2.41, 7.564, 17.867], [2.885, 8.846, 13.951], [1.656, 9.882, 21.463], [5.511, 10.019, 17.826], [3.173, 6.388, 16.464], [2.766, 10.42, 15.244], [7.8, 6.691, 17.771], [5.252, 5.779, 17.818], [9.408, 6.384, 21.583], [6.88, 6.324, 21.443], [8.938, 7.028, 15.454], [0.401, 6.804, 17.868], [9.477, 1.084, 19.815]]}, "run_times": ["melt and quench of 2 cells with the learned potential PET-MAD, 64 runs (172 atoms): 2,296 to 7,483 s each on 4 vCPUs (AMD EPYC, Intel Xeon).", "r²SCAN relaxation, 128 runs (172 atoms): 174 to 1,281 s each on 16 vCPUs (AMD EPYC, Intel Xeon).", "HSE06 single point, 4 runs (172 atoms): 741 to 2,002 s each on 16 vCPUs (AMD EPYC, Intel Xeon)."]}